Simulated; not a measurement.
{"formula": "BaHf4(PO4)6", "space_group": "R-3", "property": "band gap", "method": {"name": "HSE06, without phonons or spin–orbit coupling, but for the values that name the coupling", "program": "dft"}, "notes": ["The change that spin–orbit coupling makes to the gap is from HSE06 made self-consistent with it.", "Coordinates of k are in the reciprocal axes of the conventional cell."], "structure": {"cell": {"a": 8.625, "c": 24.012}, "sites": [["Ba", "3a", 0, 0, 0], ["Hf", "6c", 0, 0, 0.1508], ["Hf", "6c", 0, 0, 0.3516], ["P", "18f", 0.0037, 0.288, 0.7486], ["O", "18f", -0.0053, 0.8128, 0.9068], ["O", "18f", 0.0223, 0.8194, 0.1982], ["O", "18f", 0.0575, 0.2182, 0.3987], ["O", "18f", 0.0736, 0.2227, 0.7004]], "relaxed_in": "r²SCAN", "starting_structure": "a guess, made by putting other elements into another crystal's structure, and relaxing or resizing it with learned potentials"}, "values": {"band_gap_eV": 7.01, "gap_type": "indirect, but nearly direct", "valence_top_at": "zone-boundary point k = (0, 0.5, 1)", "conduction_bottom_at": "Γ", "least_direct_gap_eV": 7.03, "least_direct_gap_at": "Γ", "band_gap_with_spin_orbit_eV": 7.0, "gap_type_with_spin_orbit": "direct, or nearly so", "least_direct_gap_with_spin_orbit_eV": 7.0}, "ground_state": {"method": "r²SCAN", "program": "dft", "energy_above_hull_meV_per_atom": 0, "band_gap_eV": 5.83, "band_gap_with_spin_orbit_eV": 5.8, "magnetic_order": "none"}, "notes_on_the_results": {"on_the_method": {"known_error": "In our tests on 19 crystals other than halides to which it gave over 6 eV, HSE06 missed the measured gap, mostly an edge of absorption, by 0.65 eV on average, and was usually too narrow."}}, "run_times": {"this_property": ["HSE06 single point with band energies (35 atoms, 16 k-points, bands at 2 k-points): 42 s on 16 vCPUs (AMD EPYC).", "HSE06 single point (35 atoms, 2×2×2 k-mesh): 15 s on 16 vCPUs (AMD EPYC).", "HSE06+SOC single point (35 atoms, 2×2×2 k-mesh): 61 s on 32 vCPUs (AMD EPYC).", "Together these used 48 vCPU-minutes."]}}